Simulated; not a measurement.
{"formula": "SrCu2Ge2", "space_group": "I4/mmm", "property": "surface energy and work function", "of": {"face": "(0 0 1)", "terminations": ["Ge, with 2 Cu at 1.25 Å beneath it as cut", "Sr, with Ge at 1.30 Å beneath it as cut"]}, "method": {"name": "r²SCAN on a slab", "program": "dft", "known_error": "In our r²SCAN tests, work functions were 0.2 eV too low on average and up to 0.7 (37 faces of 16 crystals), and five elements' mean surface energies within 21% of measurement; compounds' are untested."}, "notes": ["The surface stress is rough: in our test on one face of a metal, it went from 0.8 to 1.9 N/m with the mesh and the thickness.", "The cut breaks 22.1 Sr–Cu (3.32 Å), 22.1 Sr–Ge (3.27 Å) and 5.5 Ge–Ge (2.59 Å) bonds per nm², for the two new faces together.", "The slab's two sides differ, so its energy and stress are their means, and any pair of numbers is in the order of the terminations.", "The slab is bare and stoichiometric. A learned potential (PET-OMat) chose its cut and starting positions, from which r²SCAN relaxed it, with its middle held. A reconstruction may have been missed, and no other thickness was tried."], "structure": {"cell": {"a": 4.25, "c": 10.199}, "sites": [["Sr", "2a", 0, 0, 0], ["Cu", "4d", 0, 0.5, 0.25], ["Ge", "4e", 0, 0, 0.3728]], "relaxed_in": "r²SCAN", "starting_structure": "a calculated one from the Materials Project", "slab": {"atoms": 30, "thickness_A": 15.3, "surface_cell": {"a": 4.25, "b": 8.5, "gamma": 90.0}}}, "values": {"mean_surface_energy_J_per_m2": 1.14, "work_function_eV": [4.67, 2.4], "mean_tensile_surface_stress_averaged_over_directions_N_per_m": -0.1, "outer_atoms_move_out_from_slab_middle_A": [{"Ge": -0.31}, {"Sr": -0.18}]}, "ground_state": {"method": "r²SCAN", "program": "dft", "energy_above_hull_meV_per_atom": 0, "magnetic_order": "none"}, "notes_on_the_results": {"notes": ["Relaxing doubles the face's cell.", "Another cut of this face gives 1.2 J/m²."]}, "run_times": {"this_property": ["The learned potential PET-OMat, first guess at the structure, which DFT may not use (5 atoms): 8 s on 4 vCPUs (AMD EPYC).", "The learned potential PET-OMat, screening and relaxations of candidate slabs, 3 runs (at most 112 atoms): from 33 s (1 face) to 2.1 min (13 faces) on 16 vCPUs (Intel Xeon), summing to 3.3 min.", "r²SCAN relaxation in a fixed cell, 5 runs (cell with vacuum): from 37 s (30 atoms, 45 k-points, 4 steps) to 90 s (40 atoms, 35 k-points, 5 steps) on 16 vCPUs (AMD EPYC), summing to 5.5 min.", "r²SCAN single point (30 atoms, 91 k-points, cell with vacuum): 5 s on one H100 GPU.", "r²SCAN single point, 2 runs (5 atoms): 59 s (2,873 k-points) and 77 s (2,275 k-points) on 4 vCPUs.", "r²SCAN single point, 7 runs: from 24 s (10 atoms, 1,183 k-points) to 1.7 min (40 atoms, 70 k-points, cell with vacuum) on 16 vCPUs (AMD EPYC), summing to 6.9 min.", "Together these used 4.4 vCPU-hours and 5 s of an H100.", "These runs were for 5 cuts of its faces together."]}}